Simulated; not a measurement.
{"formula": "SrMg3SiN4", "space_group": "I4_1/a", "property": "point defect", "of": {"defect": "Mg on Sr's site"}, "method": {"name": "r²SCAN supercell at one k-point, searched from several starting structures in PBEsol, relaxed in VASP, given its energies by single points in our DFT code, corrected for its size, and set against HSE06's band edges", "program": "VASP 6.6.1 for the supercells' structures, with our DFT code for their energies, our DFT code for the band edges and the permittivity, and pydefect 0.10.1 for the correction", "known_error": "This sort of defect wasn't checked systematically, but donors' levels deeper than 0.1 eV were 0.4 eV from measured ones on average, and anion vacancies' 0.6 eV; formation energies were 0.5 eV off for Schottky and Frenkel pairs, nearly all in halides, and a like calculation of neutral oxygen vacancies was 0.8 eV off. All those tests but the oxygen vacancies' had VASP's energies for the supercells, and not our DFT code's. The cells weren't relaxed again in our DFT code, which would usually change the energies only slightly."}, "notes": ["Charges from +2 to −2 were calculated, in a supercell of 72 atoms whose images lie 10.6 Å apart. There, at one mean-value k-point, away from Γ, VASP relaxed 18 defect structures with PBEsol, and then, with r²SCAN, the best at each charge that the defect held. A relaxation stops, often at its first step in the second functional, once it is predicted to gain under 4 meV more in the first or 8 meV in the second, and that gain is counted. One that runs out of steps may have up to 50 meV left. The size correction (after Kumagai and Oba) uses a static permittivity of 16.7 to 17.1 by axis.", "N₂ is taken as no richer than at 1000 K and 1 bar, and all else is at 0 K.", "An electron that might trap itself beside it wasn't sought. Only the nearest neighbours are listed, so longer bonds may be left out. HSE06 often makes so wide a gap too narrow, by a few tenths of an eV or, in the widest, by over 2 eV, so levels may lie further from one edge or both than is given, and one just inside the true gap may be missed. The edges' error also passes into the formation energies of charged states, and of those with a shallow or localised carrier.", "The remaining notes are on the crystal's structure and ground state.", "The gap in r²SCAN is typically 20 to 30% too narrow, by our tests."], "caution": "Some of these results are doubtful; see the notes after them.", "structure": {"origin_choice": 2, "cell": {"a": 11.519, "c": 13.543}, "sites": [["Sr", "16f", 0.2393, 0.0113, 0.3248], ["Mg", "16f", 0.0032, 0.3898, 0.8204], ["Mg", "16f", 0.0213, 0.4104, 0.5604], ["Mg", "16f", 0.0264, 0.4044, 0.0621], ["Si", "16f", 0.0358, 0.427, 0.3064], ["N", "16f", 0.0436, 0.096, 0.4171], ["N", "16f", 0.0531, 0.0767, 0.2001], ["N", "16f", 0.0804, 0.0749, 0.6856], ["N", "16f", 0.0934, 0.086, 0.9485]], "relaxed_in": "r²SCAN", "starting_structure": "a measured one from the Crystallography Open Database"}, "values": {"host_band_gap_eV": 3.76, "stable_charges": [0, -1], "transition_levels": [{"charges": "0/-1", "above_valence_band_eV": 3.6, "below_conduction_band_eV": 0.16}], "formation_energy_with_fermi_level_at_valence_band_top_eV": {"0": 1.28, "-1": 4.88, "-2": 8.91}, "formation_energy_with_fermi_level_in_mid_gap_eV": 1.28, "growth_for_these_energies": {"favours_the_defect": "most", "chemical_potentials_from_elements_at_0_K_eV": {"Mg": 0.0, "Sr": -0.55}, "in_equilibrium_with": ["solid Mg₃N₂ from the Materials Project", "solid MgSiN₂ from the Materials Project"]}, "opposite_growth": {"chemical_potentials_from_elements_at_0_K_eV": {"Mg": -0.6, "Sr": -0.31}, "in_equilibrium_with": ["solid Sr₄MgSi₂N₆ (structure by analogy)", "solid SrMg₂N₂ from the Materials Project"], "adds_to_formation_energy_eV": 0.84}, "unpaired_electrons": {"0": 0, "-1": 1}}, "ground_state": {"method": "r²SCAN", "program": "our DFT code", "energy_above_hull_meV_per_atom": 0, "magnetic_order": "none"}, "notes_on_the_results": {"notes": ["Aligned by the mean electrostatic potential, HSE06's valence-band top lies 0.59 eV below r²SCAN's, and its conduction-band bottom level with r²SCAN's, whose gap is 3.17 eV with the supercell's settings. Unless it is said below, a deep level stays put while those edges move, so its depth changes by that edge's shift.", "The formation energies and levels are from single points in our DFT code with r²SCAN, at the same k-point, on the structures that VASP relaxed: the perfect cell's and the defect's at charges of +2, 0, −1 and −2, and also as the trapped hole distorts it. The elements' energies are our DFT code's too, as the chemical potentials are. The structures, the spins, the orbitals that decide which states count and the relaxation that follows a capture are VASP's. So are r²SCAN's own gap and band edges above, and the energy by which the perfect crystal traps a carrier, which therefore compares only roughly with the energies here.", "At a charge of 0, it has 5 N at 2.26 to 2.75 Å, 1 Mg at 2.95 Å and 1 Si at 3.16 Å, where Sr had 7 N at 2.64 to 2.97 Å, 1 Mg at 3.17 Å and 2 Si at 3.21 Å (of which 1 Si is now 3.51 Å away and 2 N are now 3.10 to 3.54 Å away), and lies 0.6 Å off the site. At a charge of −1, with one unpaired electron, it has 4 N at 2.26 to 2.87 Å, 1 Mg at 2.82 Å and 1 Si at 2.95 Å, where Sr had 7 N at 2.64 to 2.97 Å, 1 Mg at 3.17 Å and 2 Si at 3.21 Å (of which 1 Si is now 3.63 Å away and 3 N are now 3.11 to 3.47 Å away), and lies 0.5 Å off the site. At a charge of +1 the defect has the localised hole. It is shared by two N, which close from 2.97 to 2.80 Å and hold 45% and 24% of its orbital.", "The following capture's numbers are only for information, and aren't settled, since the energy of one of its two charges isn't. At a charge of +1 the defect can capture an electron from the conduction-band bottom, which frees 3.46 eV. The atoms then move, by 1.9 amu^½ Å in mass-weighted distance, and give 0.69 eV to phonons, so the emission peaks at 2.77 eV. Of that relaxation, 0.29 eV is the correction for the cell's size, mostly for the ions' polarisation beyond it. The motion and its forces are only those within the cell. By the forces that set off that motion, the phonons' mean energy is 63 meV, and so the Huang–Rhys factor is 11. That makes the band 0.49 eV wide at half its height in the cold, and 0.54 eV at 300 K. The two states' parabolas cross 2.8 eV up, which is the classical barrier to capture without light. Any error in HSE06's gap passes into these energies.", "A hole traps itself beside it by 0.30 eV, and in the perfect crystal by perhaps 0.16 eV, both by VASP, so the defect hardly binds it, and the energy and levels at a charge of +1 aren't counted.", "These numbers aren't settled, and are only for information. With the Fermi level at the valence-band top, the formation energy came out at 0.98 eV at a charge of +1. A localised carrier's energy is from an orbital of the distorted cell without it, and moves with its band edge from r²SCAN to HSE06. Counted from the valence-band top, the runs put the level (+1/0) at 0.30 eV."]}, "run_times": {"this_property": ["Our DFT code, r²SCAN single point, 7 runs (72 atoms): from 28 s (16 k-points) to 1.8 min (1 k-point, spin-polarised, charged cell) on 4 vCPUs (Intel Xeon), summing to 6.3 min.", "Our DFT code, HSE06 single point with band energies (72 atoms, 2×2×2 k-mesh, bands at 2 k-points): 3.5 min on 32 vCPUs (AMD EPYC).", "Our DFT code, r²SCAN single point with band energies (72 atoms, 3×3×3 k-mesh, bands at 4 k-points): 13 s on 16 vCPUs (AMD EPYC).", "Our DFT code, r²SCAN DFPT Γ-point phonons, permittivity and Born charges with their ground state (72 atoms, 16 k-points, further k-points of its own for the field's response): 5.7 min on 16 vCPUs (AMD EPYC).", "pydefect, finite-size charge corrections, 25 runs: 2 to 4 s each on 4 vCPUs (AMD EPYC), summing to 63 s.", "Our DFT code, r²SCAN single point with band energies (72 atoms, 3×3×3 k-mesh, bands at 11 k-points): 2.7 min on 4 vCPUs (Intel Xeon).", "Its runs, timed or not, include those on the perfect crystal, and any on an element, but not those behind its hull of competing phases."]}}